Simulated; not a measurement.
{"formula": "Cs2KI3", "space_group": "P-3m1", "property": "spin–orbit splittings at the band edges", "method": {"name": "r²SCAN with spin–orbit coupling", "program": "dft", "known_error": "In our tests on 11 semiconductors with no atom heavier than tellurium, r²SCAN's split-off energies were typically 5% under the measured ones (in Carrier and Wei, arXiv:cond-mat/0403409), while its gaps are usually too narrow, and its spin splittings have had only one test against measurement (Sakano et al., arXiv:1205.3005)."}, "notes": ["The bands, and so the gap, were made self-consistent with spin–orbit coupling, with no atom moved.", "The crystal has an inversion, which with time reversal keeps every level twofold, so no band's spins are split.", "The remaining notes are on the crystal's structure and ground state.", "The gap of a halide in r²SCAN+rVV10 is typically 25 to 35% too narrow, by our tests.", "With spin–orbit coupling a gap in r²SCAN+rVV10 is usually too narrow, so it needn't be nearer the real one than the gap without."], "caution": "Some of these results are doubtful; see the notes after them.", "values": {"r²SCAN_gap_without_the_coupling_eV": 4.53, "r²SCAN_gap_with_the_coupling_eV": 4.22, "valence_top_at": "Γ", "conduction_bottom_at": "Γ", "valence_spin_splitting_meV": 0, "valence_spin_splitting_coefficient_α_eV_Å": 0, "conduction_spin_splitting_meV": 0, "conduction_spin_splitting_coefficient_α_eV_Å": 0}, "structure": {"cell": {"a": 5.234, "c": 13.061}, "sites": [["Cs", "2d", "1/3", "2/3", 0.322], ["K", "1a", 0, 0, 0], ["I", "1b", 0, 0, 0.5], ["I", "2d", "1/3", "2/3", 0.8563]], "relaxed_in": "r²SCAN+rVV10", "starting_structure": "a calculated one from the Open Quantum Materials Database"}, "ground_state": {"method": "r²SCAN+rVV10", "program": "dft", "energy_above_hull_meV_per_atom": 34, "magnetic_order": "none"}, "notes_on_the_results": {"notes": ["Without the coupling, the valence edge at Γ has three levels within 25 meV. With it, the second pair of levels there lies 19 meV lower than the first, and the third 295 meV lower. The closest fit to one threefold level has a split-off energy of 286 meV. That doesn't count as a value, since without the coupling another level lies only 252 meV beyond them, and may be among those pairs.", "Without the coupling, the conduction edge isn't a threefold level that lies clear of the other bands, so it gets no split-off energy."]}, "run_times": {"this_property": ["r²SCAN single point, 2 runs (6 atoms): 7 s (36 k-points) and 7 s (144 k-points) on 4 vCPUs.", "r²SCAN single point with band energies, 2 runs (6 atoms, 36 k-points): 5 s (bands at 3 k-points) and 10 s (bands at 51 k-points) on 4 vCPUs (AMD EPYC).", "r²SCAN+SOC single point with band energies (6 atoms, 36 k-points, with a search for the band edges over many further k-points): 7 s on 16 vCPUs (AMD EPYC).", "Together these used 3.8 vCPU-minutes."]}}